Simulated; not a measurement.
{"formula": "LiTlHgTe2", "space_group": "C2/m", "property": "band gap", "method": {"name": "HSE06, without phonons or spin–orbit coupling, but for the values that name the coupling", "program": "dft", "known_error": "In our tests on 56 compounds of Tl, Pb or Bi, HSE06 without spin–orbit coupling missed the measured gap by 0.5 eV on average, and was usually too wide."}, "notes": ["HSE06's band edges were sought on its k-mesh, at points where the ground state's bands lie at or near their edges, and where its own levels pointed to a narrower gap. So a place that symmetry doesn't fix is usually taken from those bands, and is only rough.", "The change that spin–orbit coupling makes to the gap is from HSE06 made self-consistent with it.", "In our tests on 16 gaps under 4 eV, HSE06 with the coupling was 0.2 eV narrower than measured on average, and it can be 1 eV narrower in an ionic crystal.", "Coordinates of k are in the reciprocal axes of the conventional cell."], "caution": "The crystal's structure or ground state is in some doubt; see the notes after the results.", "structure": {"cell": {"a": 14.519, "b": 4.596, "c": 11.024, "beta": 126.19}, "sites": [["Li", "4i", 0.1176, 0, 0.4087], ["Tl", "4i", 0.3562, 0, 0.8303], ["Hg", "4i", 0.387, 0, 0.2351], ["Te", "4i", 0.0812, 0, 0.8832], ["Te", "4i", 0.3232, 0, 0.425]], "relaxed_in": "r²SCAN+rVV10", "starting_structure": "a calculated one from the Alexandria database"}, "values": {"band_gap_eV": 1.37, "gap_type": "indirect", "valence_top_at": "near k = (0.03, 0.16, −0.02)", "conduction_bottom_at": "near k = (0.27, 0, −0.53)", "least_direct_gap_eV": 1.48, "least_direct_gap_at": "near k = (0.34, 0, −0.58)", "band_gap_with_spin_orbit_eV": 1.17, "least_direct_gap_with_spin_orbit_eV": 1.3}, "ground_state": {"method": "r²SCAN+rVV10", "program": "dft", "energy_above_hull_meV_per_atom": 30, "band_gap_eV": 1.07, "band_gap_with_spin_orbit_eV": 0.91, "magnetic_order": "none"}, "notes_on_the_results": {"notes": ["The remaining notes are on the crystal's structure and ground state.", "The crystal's relaxation moved far from the starting structure."]}, "run_times": {"this_property": ["HSE06 single point with band energies, 2 runs (10 atoms): 23 s (24 k-points, bands at 4 k-points) and 41 s (60 k-points, bands at 9 k-points) on 16 vCPUs (Intel Xeon).", "HSE06+SOC single point with band energies (10 atoms, 24 k-points, bands at 4 k-points): 49 s on 32 vCPUs (AMD EPYC).", "Together these used 43 vCPU-minutes."]}}